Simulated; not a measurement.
{"formula": "W2MoSe6", "space_group": "P3m1", "property": "infrared spectrum", "method": {"name": "r²SCAN+rVV10, from the harmonic vibrations at Γ and the Born charges, with the response to a field in r²SCAN", "program": "dft", "known_error": "In our tests of r²SCAN on 200 measured infrared and Raman lines of 41 crystals, half of the frequencies were within 1.6% and nine in ten within 7%, soft ones worst, but no intensity was compared with a measurement."}, "notes": ["By symmetry, the optical modes are 8A1 + 8E, seen in both Raman and infrared spectra.", "Only a few kinds of bond are examined in naming a mode's motion, so it may also stretch others.", "The lines are at their harmonic, transverse frequencies. Stability away from Γ wasn't calculated. Intensities are areas, averaged over directions and for a mole of the formula as it's written. A relative one has the largest as 100. Brackets give the direction of the field that is absorbed. Only the main shares of the kinetic energy are given.", "The values leave out spin–orbit coupling.", "The remaining notes are on the crystal's structure and ground state.", "The gap in r²SCAN+rVV10 is typically 20 to 30% too narrow, by our tests."], "caution": "Some of these results are doubtful; see the notes after them.", "structure": {"cell": {"a": 3.301, "c": 20.304}, "sites": [["W", "1a", 0, 0, 0], ["W", "1b", "1/3", "2/3", 0.3237], ["Mo", "1a", 0, 0, 0.6469], ["Se", "1a", 0, 0, 0.2417], ["Se", "1a", 0, 0, 0.4057], ["Se", "1b", "1/3", "2/3", 0.082], ["Se", "1b", "1/3", "2/3", 0.5652], ["Se", "1b", "1/3", "2/3", 0.7286], ["Se", "1b", "1/3", "2/3", 0.918]], "relaxed_in": "r²SCAN+rVV10", "starting_structure": "a calculated one from the Alexandria database"}, "values": {"infrared_active_lines": 16, "strongest_line_cm-1": 287, "its_intensity_km_per_mol": 85.2, "total_intensity_km_per_mol": 149, "highest_polar_longitudinal_frequency_cm-1": 355, "lines": [{"frequency_cm-1": 5, "symmetry": "E (⊥ c)", "relative_intensity": 0, "raman_active": true, "kinetic_energy": "Se 55%, W 26%, Mo 19%"}, {"frequency_cm-1": 19, "symmetry": "E (⊥ c)", "relative_intensity": 0, "raman_active": true, "kinetic_energy": "Se 49%, W 42%"}, {"frequency_cm-1": 30, "symmetry": "A1 (∥ c)", "relative_intensity": 0, "raman_active": true, "kinetic_energy": "Se 49%, W 42%"}, {"frequency_cm-1": 34, "symmetry": "A1 (∥ c)", "relative_intensity": 0, "raman_active": true, "kinetic_energy": "Se 54%, W 27%, Mo 19%"}, {"frequency_cm-1": 169, "symmetry": "E (⊥ c)", "relative_intensity": 0, "raman_active": true, "kinetic_energy": "Se 100%"}, {"frequency_cm-1": 175, "symmetry": "E (⊥ c)", "relative_intensity": 0, "raman_active": true, "kinetic_energy": "Se 100%"}, {"frequency_cm-1": 175, "symmetry": "E (⊥ c)", "relative_intensity": 0, "raman_active": true, "kinetic_energy": "Se 100%"}, {"frequency_cm-1": 245, "symmetry": "A1 (∥ c)", "relative_intensity": 0, "raman_active": true, "kinetic_energy": "Se 100%", "motion": "stretches Mo–Se"}, {"frequency_cm-1": 248, "symmetry": "E (⊥ c)", "relative_intensity": 27, "raman_active": true, "kinetic_energy": "Se 54%, W 46%", "motion": "stretches W–Se"}, {"frequency_cm-1": 248, "symmetry": "E (⊥ c)", "relative_intensity": 34, "raman_active": true, "kinetic_energy": "Se 54%, W 46%", "motion": "stretches W–Se"}, {"frequency_cm-1": 252, "symmetry": "A1 (∥ c)", "relative_intensity": 0, "raman_active": true, "kinetic_energy": "Se 100%", "motion": "stretches W–Se"}, {"frequency_cm-1": 254, "symmetry": "A1 (∥ c)", "relative_intensity": 0, "raman_active": true, "kinetic_energy": "Se 100%", "motion": "stretches W–Se"}, {"frequency_cm-1": 287, "symmetry": "E (⊥ c)", "relative_intensity": 100, "raman_active": true, "kinetic_energy": "Mo 62%, Se 38%", "motion": "stretches Mo–Se"}, {"frequency_cm-1": 308, "symmetry": "A1 (∥ c)", "relative_intensity": 7, "raman_active": true, "kinetic_energy": "Se 54%, W 46%", "motion": "stretches W–Se"}, {"frequency_cm-1": 310, "symmetry": "A1 (∥ c)", "relative_intensity": 0, "raman_active": true, "kinetic_energy": "Se 54%, W 46%", "motion": "stretches W–Se"}, {"frequency_cm-1": 355, "symmetry": "A1 (∥ c)", "relative_intensity": 7, "raman_active": true, "kinetic_energy": "Mo 62%, Se 38%", "motion": "stretches Mo–Se"}]}, "ground_state": {"method": "r²SCAN+rVV10", "program": "dft", "energy_above_hull_meV_per_atom": 11, "magnetic_order": "none"}, "notes_on_the_results": {"notes": ["The Born charges, as means over directions and each element's atoms, are −0.88 for W, −1.27 for Mo and 0.51 for Se. A line's dipole needn't follow from the mean Born charges, since their principal values run from −1.08 to −0.49 for W, from −1.61 to −0.58 for Mo and from 0.23 to 0.81 for Se.", "The lowest vibration at Γ, at 5 cm⁻¹, is too near zero to tell whether the crystal would distort.", "In this method a strain lowers the structure's energy, so it is mechanically unstable, and these values are for it undistorted.", "The remaining notes are on the crystal's structure and ground state.", "The crystal lies 11 meV per atom above another structure of this formula, one from our own calculations in space group Cmcm."]}, "run_times": {"this_property": ["r²SCAN+rVV10 finite-difference Γ-point phonons with their ground state (9 atoms, 144 k-points): 47 s on 16 vCPUs (AMD EPYC).", "r²SCAN DFPT permittivity and Born charges with their ground state (9 atoms, 144 k-points, further k-points of its own for the field's response): 27 s on 16 vCPUs (AMD EPYC).", "Together these used 20 vCPU-minutes."]}}